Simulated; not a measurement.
{"formula": "FeF2·2H2O", "space_group": "C2/m", "property": "refractive index and optical absorption", "method": {"name": "r²SCAN+U+rVV10 by independent particles, moved to HSE06's gap, without excitons, local fields, phonons or spin–orbit coupling", "program": "dft", "known_error": "We have no test on magnets, and in our tests on 54 other crystals with direct gaps over 1.2 eV, it missed the refractive index measured below the gap by 3% on average."}, "notes": ["In a magnet one shift for all transitions is crude, and those within an ion's own shell, which colour many such crystals, are missing. Local fields would lower the index and the absorption most for light polarised perpendicular to its chains.", "The onsets share the error of HSE06's gap. In our tests on 44 magnetic insulators of 3d metals, HSE06 missed the measured gap, mostly an edge of absorption, by 0.7 eV on average, and was usually too wide.", "The remaining notes are on the crystal's structure and ground state.", "In our tests on oxides, the gap in r²SCAN with a U missed measured ones by 0.5 eV on average, and was about as often too wide as too narrow.", "r²SCAN+U+rVV10 can choose the wrong magnetic order, or give one to a crystal that really has none."], "values": {"refractive_index_at_long_wavelengths": 1.51, "electronic_permittivity": 2.27, "refractive_index_at_589_nm": 1.52, "refractive_index_at_589_nm_by_polarisation": {"at 32° from c": 1.48, "along b": 1.53, "at 43° from a": 1.54}, "birefringence_at_long_wavelengths": 0.054, "birefringence_at_589_nm": 0.054, "abbe_number": 72, "onset_of_direct_absorption_at_1_per_μm_eV": 6.48, "onset_above_band_gap_eV": 2.64, "onset_of_direct_absorption_at_10_per_μm_eV": 7.5, "direct_absorption_at_589_nm_per_μm": 0, "efficiency_of_an_ideal_solar_cell_0.5_μm_thick_by_direct_absorption_percent": 0.0}, "structure": {"cell": {"a": 6.292, "b": 7.805, "c": 3.176, "beta": 100.72}, "sites": [["Fe", "2a", 0, 0, 0], ["O", "4g", 0, 0.2666, 0], ["H", "8j", 0.1044, 0.3406, 0.1807], ["F", "4i", 0.2208, 0, 0.5969]], "relaxed_in": "r²SCAN+U+rVV10 (U = 2.5 eV on Fe)", "starting_structure": "a calculated one, made by putting other elements into a structure from the Materials Project or the Crystallography Open Database and relaxing it with the learned potential PET-OMat"}, "ground_state": {"method": "r²SCAN+U+rVV10", "program": "dft", "energy_above_hull_meV_per_atom": 0, "magnetic_order": "antiferromagnetic"}, "notes_on_the_results": {"notes": ["Every transition is moved up by 0.71 eV, which makes the least direct gap 3.84 eV, as in HSE06. That is also its band gap.", "The transition across r²SCAN+U+rVV10's least direct gap is forbidden or nearly so: its Kane energy 2|p|²/m is under 0.01 eV. The first transition at that point whose mean Kane energy is 1 eV or more lies 2.69 eV higher.", "Direct absorption that is under 1 per μm, but can still matter in a thick piece, begins at the least direct gap of 3.84 eV.", "Some polarisation reaches 1 per μm at 4.59 eV, and each has done so by 6.00 eV. But they don't all reach it at once until 6.50 eV.", "Up to 11 eV, the mean ε₂, smoothed by 0.1 eV, has peaks of 0.84 at 7.9 eV, 1.2 at 8.9 eV and 1.7 at 10.1 eV."]}, "run_times": {"this_property": ["HSE06 single point with band energies (18 atoms, 45 k-points, bands at 7 k-points, spin-polarised): 14 s on 16 vCPUs (AMD EPYC).", "r²SCAN+U+rVV10 single point with independent-particle optics (18 atoms, 240 k-points, 120-point k-mesh for the optics, 97 bands, k·p interpolation between the k-points, spin-polarised): 24 s on 16 vCPUs (AMD EPYC).", "r²SCAN+U+rVV10 single point with independent-particle optics (18 atoms, 240 k-points, 1 k-point for the optics, 35 empty bands, spin-polarised): 29 s on 16 vCPUs (AMD EPYC).", "Together these used 18 vCPU-minutes."]}}